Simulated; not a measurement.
{"formula": "Sr2FeTiO6", "space_group": "Fm-3m", "property": "orbital make-up of the electronic states", "method": {"name": "r²SCAN+U (U = 2.5 eV on Fe and 1.4 eV on Ti), with Löwdin's projections of the states", "program": "our DFT code", "known_error": "In our tests on eleven compounds of Cr to Ni, VASP's U, which acts on other orbitals than our DFT code's, gave the d states 1 to 9 points more of the valence edge, in one made the lowest empty state another band's, and moved the d states' centre up by up to 0.4 eV and the anion's p down by up to 0.6 in the five where those were compared, while another choice of orbitals often changes a share by 10 to 60% of itself."}, "notes": ["Our DFT code projects the states on free atoms' orbitals, made orthogonal by Löwdin's method, and our own script averages over energy, so counts and shares are approximate.", "A shell's centre is the mean energy of the middle 80% of its filled states, over all its element's atoms, and its marks are the means around their 10% and 90% points. Its count includes its share of the bonds, so a formally empty shell has one too.", "What a shell has below the lowest energy that is counted, as in the 2s bands of N, O and F, is left out, so its count can be short.", "Energies are from the Fermi level, and states are counted down to −12 eV. A shell may have gaps between its marks, so its centre is a mean and needn't be a level. Weight in a distant band can pull a mark far out, and the centre too.", "The U lowers the filled states of the shell that it acts on and raises the empty ones, so these figures depend on its size.", "Densities of states are of both spins, and are converged to about 5%, except beside narrow peaks and in dips. Those at the Fermi level are averaged over about 0.1 eV, so beside a steep edge they take in its tail.", "The rest of the states lies in shells that aren't named, such as most elements' outer s, or in no orbital, as between the atoms. Most metals' empty p shells aren't projected on, so their neighbours' counts and shares take in part of that weight.", "The empty d shell of Sr is projected on for the shares, and not for the counts.", "The d shell of Sr is wide enough to take in part of the neighbours' states, so its weight at the Fermi level can be too high.", "The remaining notes are on the crystal's structure and ground state.", "r²SCAN+U can choose the wrong magnetic order, or give one to a crystal that really has none."], "caution": "The crystal's structure or ground state is in some doubt; see the notes after the results.", "values": {"filled_shells": {"Fe 3d": {"electrons_per_atom": 5.6, "centre_eV": -5.94, "lower_mark_eV": -6.8, "upper_mark_eV": -2.1}, "Ti 3d": {"electrons_per_atom": 2.0, "centre_eV": -3.56, "lower_mark_eV": -5.2, "upper_mark_eV": -1.6}, "O 2p": {"electrons_per_atom": 5.1, "centre_eV": -2.57, "lower_mark_eV": -4.8, "upper_mark_eV": -0.8}}, "states_at_the_fermi_level_per_eV_per_atom": 0.13, "mean_states_per_eV_per_atom_in_ranges_from_the_fermi_level": {"−1.5 to 0 eV": 0.64, "−0.3 to 0 eV": 0.14, "0 to 0.3 eV": 0.16, "0 to 1.5 eV": 0.067}, "shares_at_the_fermi_level_percent": {"O 2p": 69, "Fe 3d": 20, "Ti 3d": 5, "the rest": 5}, "states_at_the_fermi_level_per_eV_per_atom_of_its_element": {"Sr 4d": 0.002, "Fe 3d": 0.26, "Ti 3d": 0.061, "O 2p": 0.15}}, "structure": {"cell": {"a": 7.771}, "sites": [["Sr", "8c", 0.25, 0.25, 0.25], ["Fe", "4a", 0, 0, 0], ["Ti", "4b", 0.5, 0.5, 0.5], ["O", "24e", 0.2495, 0, 0]], "relaxed_in": "r²SCAN+U (U = 2.5 eV on Fe and 1.4 eV on Ti)", "starting_structure": "a calculated one from the Materials Project"}, "ground_state": {"method": "r²SCAN+U", "program": "our DFT code", "energy_above_hull_meV_per_atom": 36, "magnetic_order": "antiferromagnetic"}, "notes_on_the_results": {"notes": ["Within 1.5 eV of the Fermi level the density of states, per eV and atom and averaged over about 0.1 eV, is highest (1.14) at −1.45 eV. It stays above half of that from −2.23 to −0.58 eV, which reaches beyond those 1.5 eV. Unaveraged, it is under 0.002, as in a gap or a very light band, from about +0.64 to +1.59 eV.", "The remaining notes are on the crystal's structure and ground state.", "Another structure of this formula, one from the Materials Project in space group P4/mmm, lies 26 meV per atom below the crystal.", "The Fe ions lie on a symmetry axis and, by a rough count from the net moment, may have their d level partly filled, and no run started from a Jahn–Teller distortion that alternates from ion to ion. So r²SCAN+U could have missed a gap that needs such a distortion, or an order of the orbitals or charges.", "The electrons with a U may settle in several states, and this is the lowest that a search found in this cell.", "The crystal comes out as a metal with its U, which suits insulators: a U favours moments, and an order of charges or orbitals that would open a gap can be missed."]}, "run_times": {"this_property": ["Our DFT code, r²SCAN+U single point with density of states, 2 runs (20 atoms, 245 k-points, 1,296-point k-mesh for the density of states, spin-polarised): 41 to 48 s each on 16 vCPUs (AMD EPYC).", "Of these, the runs added for the analysis of the shells (methods run: r²SCAN+U) used 11 vCPU-minutes.", "Of these, the runs added for the analysis of the Fermi level (methods run: r²SCAN+U) used 13 vCPU-minutes.", "A calculation may also rest on runs that weren't added for it."]}}